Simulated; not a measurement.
{"formula": "Sn2Se3S", "space_group": "Pmn2_1", "property": "Mössbauer parameters", "of": {"nucleus": "119Sn"}, "method": {"name": "r²SCAN+rVV10", "program": "dft", "known_error": "In our tests its isomer shifts missed 27 measured ones by 0.12 mm/s on average, and its splittings were typically a quarter off, and too large for tin(II)."}, "notes": ["The parameters are for atoms at rest. Velocities are for the γ ray of 23.87 keV. The splitting has the sign of eQVzz, for the excited level's tabulated quadrupole moment Q of −132 mb (Stone, IAEA, INDC(NDS)-0833, 2021). A site's number counts its element's sites in the structure's order.", "The isomer shift is against CaSnO₃ or SnO₂, from the density at the nucleus by a straight line that is fitted to the measured shifts of 27 sites. How well it ranks similar crystals hasn't been tested.", "Spin–orbit coupling is left out, which can move the gradients at and beside Sn. In our tests it moved some heavy elements' by next to nothing, and Bi's in Bi₂Se₃ by over half."], "caution": "The crystal's structure or ground state is in some doubt; see the notes after the results.", "values": {"sites": {"Sn1": {"isomer_shift_mm_per_s": 1.31, "quadrupole_splitting_mm_per_s": -0.06, "Vzz_1e21_V_per_m2": 0.77, "asymmetry": 0.3, "Vzz_axis": "along its bonds to S and Se"}, "Sn2": {"isomer_shift_mm_per_s": 1.28, "quadrupole_splitting_mm_per_s": 0.11, "Vzz_1e21_V_per_m2": -1.17, "asymmetry": 0.73, "Vzz_axis": "towards a neighbouring Se"}}, "mean_isomer_shift_mm_per_s": 1.3}, "structure": {"cell": {"a": 3.785, "b": 6.55, "c": 12.393}, "sites": [["Sn", "2a", 0, 0.0819, 0], ["Sn", "2a", 0, 0.4143, 0.4991], ["Se", "2a", 0, 0.0816, 0.3717], ["Se", "2a", 0, 0.4158, 0.8719], ["Se", "2a", 0, 0.7491, 0.6283], ["S", "2a", 0, 0.7506, 0.1151]], "relaxed_in": "r²SCAN+rVV10", "starting_structure": "a calculated one from the Open Quantum Materials Database"}, "ground_state": {"method": "r²SCAN+rVV10", "program": "dft", "energy_above_hull_meV_per_atom": 7, "magnetic_order": "none"}, "notes_on_the_results": {"notes": ["By Löwdin's projections, Sn1's valence shell holds 1.24 s and 2.08 p electrons, of which the p orbital along the axis of Vzz holds 0.68 electrons, and the two across it 0.70 each on average; Sn2's valence shell holds 1.24 s and 2.05 p electrons, of which the p orbital along the axis of Vzz holds 0.70 electrons, and the two across it 0.68 each on average. These counts move charge from anions to cations, so they compare only between sites with like neighbours, and to about 0.03 electron. In our tests an imbalance of under 0.2 electron followed the gradient poorly. In a few test crystals an s electron was worth about +3.6 mm/s of shift, and a p electron −0.4.", "The remaining notes are on the crystal's structure and ground state.", "At its size, the gap in r²SCAN+rVV10 is typically 20 to 40% too narrow, by our tests, and can be under half the real one."]}, "run_times": {"this_property": ["r²SCAN+rVV10 single point with electric field gradients (12 atoms, 112 k-points): 36 s on 4 vCPUs (AMD EPYC).", "r²SCAN+rVV10 single point (12 atoms, 112 k-points): 51 s on 4 vCPUs (AMD EPYC).", "Together these used 5.8 vCPU-minutes."]}}